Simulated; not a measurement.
{"formula": "Sr2NdTaO6", "space_group": "P2_1/c", "property": "point defect", "of": {"defect": "Zr on Nd's site"}, "method": {"name": "HSE06 supercell at one k-point, with the atoms held where r²SCAN left them after a search in PBEsol, and corrected for its size", "program": "VASP 6.6.1, with our DFT code for the band gap and the permittivities, and pydefect 0.10.1 for the correction"}, "notes": ["Charges from +1 to −3 were calculated, in a supercell of 80 atoms whose images lie 11.7 Å apart. There, at one mean-value k-point, away from Γ, VASP relaxed 18 defect structures with PBEsol, and then, with r²SCAN, the best at each charge that the defect held. A relaxation stops, often at its first step in the second functional, once it is predicted to gain under 4 meV more in the first or 8 meV in the second, and that gain is counted. One that runs out of steps may have up to 50 meV left. The size correction (after Kumagai and Oba) uses a static permittivity of 27 to 36 by axis.", "Where Zr has a partly filled d or f shell, its levels are less sure, since its structures and spins come from semilocal functionals, and a hybrid too can misplace such a shell.", "Only the nearest neighbours are listed, so longer bonds may be left out.", "In such a compound of Ta, HSE06's gap may be too wide as well as too narrow, and the levels' depths err with it.", "The remaining notes are on the crystal's structure and ground state.", "Nd is calculated as trivalent, with its 4f electrons held in the core, so their moment and levels are left out. Its PAW file is pslibrary's, regenerated with an added f projector that was set by agreement with VASP.", "The gap in r²SCAN is usually too narrow, but the 4f levels that are left out, above all Pr's and Tb's, can really lie inside a wide gap, and make the real one narrower still.", "The ground state's values with spin–orbit coupling are our DFT code's without it, plus the changes that VASP finds in r²SCAN, since our DFT code can't add it with our PAW files that hold 4f electrons in the core."], "caution": "Some of these results are doubtful; see the notes after them.", "values": {"host_band_gap_eV": 5.27, "stable_charges": [1, 0], "further_charges_may_be_stable": true, "transition_levels": [{"charges": "+1/0", "above_valence_band_eV": null, "below_conduction_band_eV": null}]}, "structure": {"cell": {"a": 5.871, "b": 6.015, "c": 10.203, "beta": 124.82}, "sites": [["Sr", "4e", 0.2604, 0.0443, 0.7487], ["Nd", "2a", 0, 0, 0], ["Ta", "2d", 0.5, 0, 0.5], ["O", "4e", 0.1772, 0.0352, 0.2722], ["O", "4e", 0.2735, 0.6863, 0.0469], ["O", "4e", 0.3732, 0.2729, 0.555]], "relaxed_in": "r²SCAN", "starting_structure": "a measured one from the Crystallography Open Database"}, "ground_state": {"method": "r²SCAN", "program": "our DFT code", "energy_above_hull_meV_per_atom": 0, "magnetic_order_without_4f_moments": "none"}, "notes_on_the_results": {"notes": ["VASP then ran HSE06 on four of the defect's structures and on the perfect cell, with the atoms held. Those are the states that were stable in r²SCAN or might become so, with any other spin that lay lowest in PBEsol but that neither of the two could hold, and the hybrid hasn't tested any other charge. The valence-band top is the perfect cell's highest level, moved by r²SCAN's step from its k-point to the true top, and the gap of 5.3 eV is HSE06's by our DFT code. These values leave out spin–orbit coupling, which narrows the ground state's gap by 0.06 eV. The 4f electrons of Nd are held in the core, so any band edge, level or trapping that they would bring is left out.", "As the Fermi level rises through the gap, the defect's charge goes from +1 to 0. (+1/0) isn't settled: at a charge of 0, the study in r²SCAN, with self-interaction taken out, traps its electron, and the hybrid binds it less than that study does, and by under 0.6 eV if at all, on a structure from that study. It isn't known whether the defect can turn negative.", "Counting from the valence-band top, the study from r²SCAN's energies, in the same gap, has (+1/0) at 4.88 eV. That study's energy at a charge of 0 isn't plain r²SCAN's, whose self-interaction tends to spread a carrier. The trapped electron's energy is taken from its orbital, as calculated in the same structure without that carrier. Not all of that study's levels are settled.", "At a charge of +1, it has 6 O at 2.13 to 2.16 Å, where Nd had 6 O at 2.35 Å.", "With self-interaction taken out, the study in r²SCAN traps an electron 0.39 eV from the conduction-band bottom, at a charge of 0. Methods can differ by half an eV or more on such a carrier, even on one structure.", "These further numbers aren't settled. A state at a charge of 0 isn't counted, since a carrier is bound less than in r²SCAN with its self-interaction taken out. If it is counted, then by HSE06's own states, at +1, 0 and −1, (+1/0) lies 0.12 eV below the conduction-band bottom.", "No starting structure put a second electron into the first one's distortion, so a state with two may lie lower than any here, which would deepen its level or add one."], "on_the_method": {"known_error": "Twenty donors' levels were 0.13 eV from measured ones on average, but the eight deeper than 0.1 eV were 0.3 off and the worst 1.2."}}, "run_times": {"this_property": ["Our DFT code, r²SCAN single point (20 atoms, 36 k-points): 9 s on 4 vCPUs (Intel Xeon 6975P-C).", "Our DFT code, HSE06 single point with band energies (20 atoms, 24 k-points, bands at 4 k-points): 97 s on 16 vCPUs (AMD EPYC).", "Our DFT code, r²SCAN single point with band energies (20 atoms, 64 k-points, bands at 4 k-points): 29 s on 4 vCPUs (AMD EPYC).", "Our DFT code, r²SCAN DFPT Γ-point phonons, permittivity and Born charges with their ground state (20 atoms, 36 k-points, 144-point k-mesh for the field's response in a reduced basis): 9.6 min on 16 vCPUs (AMD EPYC).", "pydefect, finite-size charge corrections, 31 runs: 1 to 4 s each on 4 vCPUs, summing to 71 s.", "Its runs, timed or not, include those on the perfect crystal, and the semilocal search for the defect's structures."]}}